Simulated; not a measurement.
{"material": "amorphous SiO₂/largely crystalline HfO₂ with an oxide layer of 50% Nd and 50% P", "family": "dipole layers between amorphous silica and largely crystalline hafnia", "design": {"dopant": "Nd", "codopant": "P", "share": 50}, "added_cations_1e14_per_cm2": {"Nd": 3.63, "P": 3.63}, "method": "Learned potentials made this structure. NEP89 quenched the two films, and PET-MAD relaxed them, and then, with every mass set to 25 u, melted the middle of the stack at 5000 K, held it at 3200 K for 4.5 ps, cooled it to 1400 K in 9 ps and then to 100 K, and relaxed it. r²SCAN in our DFT code at 500 eV (PAW, Γ point, dipole correction) then relaxed it for up to 12 steps, towards 0.12 eV/Å. Atoms tagged 0 stayed where the potentials put them, and those tagged 2 moved as one body. The undoped stacks' and crystalline oxides' values were calculated beforehand in our DFT code, with the same PAW files. A threshold shift is the vacuum step of a blank, which is the same stack with a layer of HfO₂, less this stack's. The learned potential is poor for open 4f shells, so it melted La in place of Nd, and only the DFT relaxation tells the two apart. There Nd is trivalent, with its 4f electrons held in the core, so their levels are left out of the gap. In trials with P alone, no chain of bonds joined the silica to the hafnia in 3 of 16 cells. The shift of such a cell is that of two separate faces with the oxide between them, and not of a bonded gate stack.", "check_against_measurements": "This method missed its check: for six elements, differences between mean shifts were 0.32 V off, where 0.25 was allowed and predicting no change gives 0.44. That supports a large change's direction, and not its size. The other quantities are unchecked. No measured shift was compared for Nd. No measured shift was compared for P.", "limits": "There is no silicon channel, gate metal or fixed charge, and the layer was put at the interface by hand. The potentials have no explicit long-range electrostatics. PET-MAD's energies favour large dipoles more than r²SCAN's do, so it probably exaggerates differences between layers. The slab's free faces can set its gap. The melt's height is fixed by an assumed volume for each oxide, which the added thickness mostly repeats.", "note": "This is one small glass. Its step scatters from glass to glass by 0.6 to 1.2 V, depending on the layer, so only the mean of many is a prediction. A state's shares are as our DFT code divides it among the atoms, and another division would give other shares.", "caution": "Some of these results are doubtful; see the notes after them.", "zero_of_the_shifts": "The blank only adds HfO₂ to HfO₂, which should shift nothing, yet its vacuum step lies 0.26 ± 0.05 V from that of the stack with no layer, for an unknown cause. So the zero of these shifts is unsure by about that much, and those from the blank were mostly more negative than the measured ones.", "threshold_shift_of_all_cells_V": {"mean": -0.519, "standard_error": 0.081, "cells": 128, "mean_from_the_stack_with_no_layer": -0.254}, "r2SCAN": {"vacuum_step_hafnia_less_silica_eV": -0.737, "slab_gap_eV": 4.378, "highest_filled_state_shares": {"Si": 0.0, "O": 0.95, "Hf": 0.05, "P": 0.0, "Nd": 0.0}, "lowest_empty_state_shares": {"Si": 0.0, "O": 0.38, "Hf": 0.62, "P": 0.0, "Nd": 0.0}, "threshold_shift_V": -0.511, "largest_force_left_eV_per_angstrom": 0.084, "dopants": {"Nd": {"effective_coordination_number": 4.46, "oxygen_bond_angstrom": 2.35, "share_of_its_oxygens_on_Si": 0.21, "share_of_its_oxygens_on_Hf": 0.42}, "P": {"effective_coordination_number": 3.94, "oxygen_bond_angstrom": 1.541, "share_of_its_oxygens_on_Si": 0.19, "share_of_its_oxygens_on_Hf": 0.38}}, "Si_O_Si_bridges": 45, "oxygens_on_one_Si": 6, "O_O_bonds": 0}, "structure_from_the_learned_potentials": {"cell_angstrom": [10.5, 10.5, 30.0], "elements": "Si O O O O O O Si O Si O O Si O Si Si O O O O O O O Si O Si Si Si O Si O O Si O Si O O O Si Si O O O O O O Si Si O O O O O O Si Si O O O O O Si Si O O O O Si O Si O Si Hf O O Hf O O Hf Hf Hf O O Hf O O Hf O O O O O O Hf Hf O O Hf O O O O O O O O Hf O O Hf O O Hf Hf O O Hf O O O O O O Hf O Hf O O O Hf O O O Hf Hf Hf Hf O O O O O Hf Hf O O O O O O P O O P O Nd O P Nd O O P O O Nd O O Nd", "tags": "111010101010111010011001010101100011111010010110000111001101001101000001211112221112221121212212111211121112221221221211222121111212212121212222111111111111111111111111", "positions_angstrom": [[5.369, 4.634, 12.855], [2.628, 10.047, 11.526], [10.28, 3.203, 11.895], [4.388, 4.452, 6.296], [2.53, 7.323, 11.617], [7.135, 4.186, 6.229], [2.606, 2.072, 12.455], [8.097, 5.47, 6.605], [5.67, 3.37, 11.916], [2.338, 1.19, 6.041], [6.382, 1.521, 9.982], [5.652, 2.505, 7.674], [5.44, 6.246, 9.217], [6.525, 6.583, 10.389], [8.632, 3.199, 12.035], [0.326, 8.301, 8.666], [8.108, 7.943, 12.064], [5.387, 7.601, 8.274], [7.51, 8.94, 7.207], [7.715, 1.831, 12.058], [3.989, 5.327, 12.423], [2.685, 3.723, 8.009], [7.8, 0.941, 7.798], [0.716, 3.695, 10.641], [9.202, 10.196, 5.652], [6.156, 1.856, 11.525], [0.176, 9.542, 5.983], [3.06, 5.855, 11.204], [9.549, 5.746, 5.904], [3.313, 1.083, 11.396], [9.432, 6.244, 10.758], [5.148, 8.707, 6.012], [6.307, 1.23, 8.446], [0.181, 9.492, 7.598], [1.783, 8.696, 11.163], [8.477, 7.014, 16.938], [9.465, 8.417, 9.567], [3.97, 5.97, 9.863], [8.987, 5.071, 9.711], [5.132, 10.328, 6.268], [8.46, 3.691, 13.584], [1.743, 5.409, 6.069], [5.978, 4.854, 8.51], [1.898, 4.712, 11.095], [0.517, 6.892, 7.876], [3.41, 1.689, 9.845], [6.641, 7.132, 11.92], [0.481, 6.482, 6.302], [0.49, 7.967, 5.516], [2.345, 2.781, 5.583], [3.814, 0.568, 5.723], [6.547, 5.748, 12.852], [1.64, 8.581, 9.553], [10.41, 4.394, 9.447], [2.765, 4.144, 6.438], [6.256, 7.944, 6.944], [8.14, 4.067, 10.727], [5.481, 8.11, 12.366], [8.501, 5.274, 8.18], [4.9, 0.889, 11.946], [6.557, 0.323, 5.606], [7.849, 10.387, 6.537], [8.723, 2.998, 15.034], [0.239, 8.591, 11.74], [1.267, 0.123, 5.411], [1.098, 2.357, 9.846], [5.297, 0.058, 7.894], [2.272, 2.344, 8.754], [1.971, 1.234, 7.624], [5.749, 4.013, 7.12], [7.004, 6.656, 6.325], [9.443, 7.824, 11.088], [10.034, 2.24, 24.154], [7.375, 0.477, 20.985], [7.081, 4.06, 20.855], [0.699, 5.837, 20.471], [1.822, 1.131, 15.612], [3.636, 3.989, 24.58], [2.193, 7.488, 23.058], [4.784, 5.737, 24.146], [5.938, 5.795, 20.42], [4.338, 5.293, 19.181], [6.932, 6.215, 18.769], [10.032, 5.739, 24.162], [6.034, 5.738, 22.561], [6.076, 0.487, 24.528], [1.006, 2.148, 20.427], [9.837, 3.247, 20.331], [8.884, 7.491, 24.589], [10.35, 0.941, 17.14], [8.887, 0.496, 24.588], [1.928, 0.401, 20.961], [8.885, 3.988, 24.584], [4.782, 9.235, 24.152], [0.765, 9.244, 20.285], [0.783, 9.233, 22.577], [1.877, 5.971, 18.76], [10.221, 5.432, 17.032], [9.774, 5.662, 18.958], [0.827, 3.991, 24.527], [7.442, 9.148, 18.895], [4.833, 7.61, 20.475], [4.692, 7.935, 17.663], [3.311, 9.236, 22.764], [7.326, 7.426, 20.921], [1.278, 4.149, 16.955], [2.768, 4.161, 18.298], [8.563, 2.241, 22.765], [0.827, 0.49, 24.527], [7.449, 7.49, 23.055], [10.084, 0.601, 19.96], [3.635, 7.488, 24.579], [10.034, 9.239, 24.164], [8.624, 7.43, 19.183], [8.562, 9.242, 22.778], [3.308, 5.738, 22.763], [8.853, 0.091, 18.315], [0.79, 2.238, 22.571], [1.876, 4.077, 20.781], [2.266, 9.087, 18.857], [0.782, 5.742, 22.575], [3.314, 2.237, 22.77], [6.076, 3.994, 24.527], [8.076, 2.366, 20.389], [3.636, 0.486, 24.583], [6.15, 9.344, 20.451], [6.417, 7.754, 15.239], [4.827, 10.45, 19.595], [2.399, 2.291, 18.858], [7.45, 0.491, 23.06], [2.033, 7.43, 20.882], [8.561, 5.741, 22.774], [6.075, 7.484, 24.523], [6.189, 6.754, 16.935], [7.447, 3.991, 23.055], [3.384, 7.396, 19.12], [4.782, 2.238, 24.159], [5.45, 0.539, 16.101], [6.036, 2.244, 22.576], [10.026, 7.533, 20.701], [0.826, 7.49, 24.536], [6.037, 9.234, 22.57], [2.198, 3.987, 23.054], [2.199, 0.487, 23.056], [10.006, 8.892, 18.613], [0.807, 6.878, 16.163], [7.888, 10.297, 16.449], [4.963, 3.996, 14.359], [3.989, 3.531, 16.595], [10.378, 10.081, 15.007], [4.921, 4.528, 15.861], [2.402, 7.875, 14.472], [6.323, 4.665, 16.416], [0.321, 0.833, 15.698], [1.666, 5.43, 14.279], [3.588, 0.337, 17.942], [6.887, 10.285, 14.211], [6.87, 0.528, 15.538], [4.647, 8.807, 14.272], [7.454, 2.003, 15.375], [10.151, 2.095, 14.882], [1.255, 6.882, 14.651], [10.445, 7.185, 13.913], [9.052, 4.144, 16.08], [8.709, 8.381, 14.915], [4.347, 5.935, 15.934], [7.845, 1.791, 18.579], [2.047, 3.217, 14.329]]}, "structure_after_r2SCAN": {"cell_angstrom": [10.5, 10.5, 30.0], "elements": "Si O O O O O O Si O Si O O Si O Si Si O O O O O O O Si O Si Si Si O Si O O Si O Si O O O Si Si O O O O O O Si Si O O O O O O Si Si O O O O O Si Si O O O O Si O Si O Si Hf O O Hf O O Hf Hf Hf O O Hf O O Hf O O O O O O Hf Hf O O Hf O O O O O O O O Hf O O Hf O O Hf Hf O O Hf O O O O O O Hf O Hf O O O Hf O O O Hf Hf Hf Hf O O O O O Hf Hf O O O O O O P O O P O Nd O P Nd O O P O O Nd O O Nd", "tags": "111010101010111010011001010101100011111010010110000111001101001101000001211112221112221121212212111211121112221221221211222121111212212121212222111111111111111111111111", "positions_angstrom": [[5.396, 4.656, 12.736], [2.626, 10.098, 11.521], [10.273, 3.22, 11.826], [4.388, 4.452, 6.296], [2.511, 7.341, 11.558], [7.135, 4.186, 6.229], [2.618, 2.154, 12.456], [8.097, 5.47, 6.605], [5.671, 3.423, 11.75], [2.338, 1.19, 6.041], [6.392, 1.454, 9.986], [5.652, 2.505, 7.674], [5.457, 6.252, 9.212], [6.58, 6.602, 10.34], [8.639, 3.251, 11.966], [0.326, 8.301, 8.666], [8.13, 7.964, 12.052], [5.387, 7.601, 8.274], [7.51, 8.94, 7.207], [7.716, 1.892, 12.039], [3.998, 5.35, 12.383], [2.685, 3.723, 8.009], [7.8, 0.941, 7.798], [0.733, 3.712, 10.607], [9.202, 10.196, 5.652], [6.159, 1.88, 11.506], [0.176, 9.542, 5.983], [3.061, 5.878, 11.173], [9.549, 5.746, 5.904], [3.303, 1.144, 11.417], [9.469, 6.251, 10.763], [5.148, 8.707, 6.012], [6.307, 1.23, 8.446], [0.181, 9.492, 7.598], [1.793, 8.742, 11.147], [8.645, 7.182, 16.625], [9.453, 8.404, 9.545], [3.988, 5.986, 9.844], [9.024, 5.094, 9.691], [5.132, 10.328, 6.268], [8.467, 3.844, 13.47], [1.743, 5.409, 6.069], [5.978, 4.854, 8.51], [1.92, 4.724, 11.045], [0.517, 6.892, 7.876], [3.407, 1.722, 9.852], [6.65, 7.167, 11.87], [0.481, 6.482, 6.302], [0.49, 7.967, 5.516], [2.345, 2.781, 5.583], [3.814, 0.568, 5.723], [6.556, 5.782, 12.78], [1.636, 8.626, 9.537], [10.45, 4.436, 9.408], [2.765, 4.144, 6.438], [6.256, 7.944, 6.944], [8.145, 4.09, 10.652], [5.47, 8.154, 12.223], [8.501, 5.274, 8.18], [4.894, 0.941, 11.97], [6.557, 0.323, 5.606], [7.849, 10.387, 6.537], [8.806, 3.147, 14.897], [0.241, 8.637, 11.707], [1.267, 0.123, 5.411], [1.077, 2.361, 9.813], [5.297, 0.058, 7.894], [2.272, 2.344, 8.754], [1.971, 1.234, 7.624], [5.749, 4.013, 7.12], [7.004, 6.656, 6.325], [9.463, 7.835, 11.073], [10.186, 2.433, 23.826], [7.533, 0.66, 20.642], [7.201, 4.278, 20.528], [0.821, 6.068, 20.163], [1.908, 1.264, 15.44], [3.788, 4.182, 24.252], [2.345, 7.68, 22.731], [4.936, 5.93, 23.818], [6.062, 5.999, 20.1], [4.456, 5.476, 18.887], [7.06, 6.409, 18.455], [10.184, 5.932, 23.834], [6.186, 5.931, 22.234], [6.228, 0.68, 24.2], [1.1, 2.288, 20.106], [9.952, 3.422, 20.046], [9.036, 7.683, 24.261], [10.39, 1.076, 16.881], [9.039, 0.689, 24.26], [2.068, 0.575, 20.65], [9.037, 4.181, 24.256], [4.934, 9.428, 23.824], [0.908, 9.435, 19.97], [0.935, 9.426, 22.249], [1.992, 6.204, 18.477], [10.33, 5.625, 16.783], [9.883, 5.845, 18.693], [0.979, 4.184, 24.199], [7.536, 9.3, 18.586], [4.967, 7.823, 20.103], [4.797, 8.057, 17.256], [3.463, 9.429, 22.437], [7.461, 7.601, 20.609], [1.362, 4.291, 16.787], [2.824, 4.333, 18.186], [8.715, 2.434, 22.437], [0.979, 0.682, 24.199], [7.601, 7.682, 22.727], [10.217, 0.764, 19.676], [3.787, 7.68, 24.251], [10.186, 9.432, 23.836], [8.747, 7.623, 18.892], [8.714, 9.434, 22.45], [3.46, 5.931, 22.435], [8.921, 0.265, 18.078], [0.942, 2.431, 22.243], [2.025, 4.262, 20.331], [2.405, 9.302, 18.515], [0.934, 5.935, 22.247], [3.466, 2.429, 22.442], [6.228, 4.187, 24.199], [8.176, 2.583, 20.076], [3.788, 0.678, 24.255], [6.253, 9.552, 20.128], [6.57, 7.868, 14.946], [4.968, 10.666, 19.274], [2.497, 2.38, 18.555], [7.602, 0.684, 22.732], [2.178, 7.648, 20.56], [8.713, 5.934, 22.446], [6.227, 7.677, 24.195], [6.318, 6.864, 16.617], [7.599, 4.184, 22.727], [3.507, 7.606, 18.762], [4.934, 2.431, 23.831], [5.507, 0.686, 15.899], [6.188, 2.437, 22.248], [10.156, 7.735, 20.412], [0.978, 7.683, 24.209], [6.188, 9.427, 22.242], [2.35, 4.18, 22.726], [2.351, 0.68, 22.728], [10.12, 9.08, 18.327], [1.087, 7.044, 16.069], [7.948, 10.395, 16.211], [5.065, 3.95, 14.219], [3.998, 3.694, 16.398], [10.442, 10.28, 14.708], [5.012, 4.607, 15.668], [2.524, 8.035, 14.264], [6.387, 4.721, 16.286], [0.396, 0.996, 15.453], [1.78, 5.579, 14.143], [3.644, 0.572, 17.648], [6.912, 10.433, 13.997], [6.932, 0.662, 15.33], [4.752, 8.921, 14.135], [7.551, 2.119, 15.208], [10.27, 2.303, 14.691], [1.403, 7.03, 14.54], [10.533, 7.3, 13.898], [9.129, 4.287, 15.941], [8.789, 8.586, 14.677], [4.514, 6.039, 15.564], [7.977, 2.003, 18.268], [2.214, 3.384, 14.35]]}, "notes_on_the_results": {"known_limit": "Where our DFT code holds a lanthanide's 4f shell in the core, it uses pslibrary's PAW files with an added f projector. That projector was set by agreement with VASP, so a repeat in VASP isn't wholly independent. "}, "run_times": ["melt and quench of 2 cells with the learned potential PET-MAD, 64 runs (168 atoms): 2,090 to 5,038 s each on 4 vCPUs (AMD EPYC, Intel Xeon).", "r²SCAN relaxation in our DFT code, 128 runs (168 atoms): 156 to 801 s each on 16 vCPUs (AMD EPYC, Intel Xeon).", "HSE06 single point in our DFT code, 4 runs (168 atoms): 459 to 855 s each on 16 vCPUs (AMD EPYC, Intel Xeon)."]}